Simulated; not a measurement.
{"series": "Ions by the loss of X from Ti(SMe)X3, in the gas", "what_changes": "the ligand X", "about": "These values are gathered from the members' own records, and the series may have further members that aren't given here. A pair of members is compared in the methods that have both. The methods disagree on it if two put it in opposite orders, each by more than any stated margin, and it's otherwise too close to tell if one is within that margin. Signs are counted likewise. A percentage is null where the mean size is within the margin. Agreement between methods doesn't show that they're right.", "quantities": [{"quantity": "the threshold at 0 K of dissociative attachment, with the electron on what is lost, in eV", "methods_and_checks": ["A threshold is the least energy that an electron has to bring for the parts at rest, with no barrier or resonance calculated, and a negative one means that the step gives out energy. Single points in PySCF, in a triple-zeta basis with diffuse functions (quadruple zeta for CCSD(T)), on ωB97X-D3(BJ) structures, with a shared spin–orbit shift and, unless the value is vertical, zero-point energy. A member may never have been made. Each ion has the lowest form that any start reached. Other isomers weren't searched for, and may lie lower. Thresholds of attachment aren't checked against measurements."], "members": [{"member": "e⁻ + TiCl3(SMe) → TiCl2(SMe) + Cl⁻ (X = Cl)", "note": "ωB97M-V is 0.43 eV from CCSD(T) for this value, so the main value is unsure. CCSD(T) is unsure, since its triples move it by 0.63 eV for this value.", "ωB97M-V": 0.24, "PBE0-D3(BJ)": 0.46, "r²SCAN-D4": 0.75, "B2GP-PLYP-D3(BJ)": 0.76, "CCSD(T)": 0.67}, {"member": "e⁻ + Ti(NMe2)3(SMe) → Ti(NMe2)2(SMe) + NMe2⁻ (X = NMe2, dimethylamido)", "ωB97M-V": 2.8, "PBE0-D3(BJ)": 2.88, "r²SCAN-D4": 2.97, "B2GP-PLYP-D3(BJ)": 3.24}, {"member": "e⁻ + Ti(OMe)3(SMe) → Ti(OMe)2(SMe) + OCH3⁻ (X = OMe, methoxo)", "ωB97M-V": 2.43, "PBE0-D3(BJ)": 2.53, "r²SCAN-D4": 2.76, "B2GP-PLYP-D3(BJ)": 2.77}], "agreement": {"margin": 0.05, "all methods": {"on_each_member's_sign": {"agree": 3, "disagree": 0}, "on_each_pair's_order": {"agree": 3, "disagree": 0}}, "PBE0-D3(BJ) against ωB97M-V": {"on_each_member's_sign": {"agree": 3, "disagree": 0}, "on_each_pair's_order": {"agree": 3, "disagree": 0}, "mean_difference": 0.133, "mean_absolute_difference_as_percent_of_the_mean_size": 7.3, "mean_absolute_difference_in_changes_between_members_as_percent_of_their_mean_size": 5.5}, "r²SCAN-D4 against ωB97M-V": {"on_each_member's_sign": {"agree": 3, "disagree": 0}, "on_each_pair's_order": {"agree": 3, "disagree": 0}, "mean_difference": 0.337, "mean_absolute_difference_as_percent_of_the_mean_size": 18.5, "mean_absolute_difference_in_changes_between_members_as_percent_of_their_mean_size": 13.3}, "B2GP-PLYP-D3(BJ) against ωB97M-V": {"on_each_member's_sign": {"agree": 3, "disagree": 0}, "on_each_pair's_order": {"agree": 3, "disagree": 0}, "mean_difference": 0.433, "mean_absolute_difference_as_percent_of_the_mean_size": 23.8, "mean_absolute_difference_in_changes_between_members_as_percent_of_their_mean_size": 7.0}}}, {"quantity": "the threshold at 0 K of dissociative ionisation, in eV", "methods_and_checks": ["A threshold is the least energy that an electron has to bring for the parts at rest, with no barrier or resonance calculated, and a negative one means that the step gives out energy. Single points in PySCF, in a triple-zeta basis with diffuse functions (quadruple zeta for CCSD(T)), on ωB97X-D3(BJ) structures, with a shared spin–orbit shift and, unless the value is vertical, zero-point energy. A member may never have been made. Each ion has the lowest form that any start reached. Other isomers weren't searched for, and may lie lower. The check that follows covers only the members that are marked as within it. On 16 measured thresholds of dissociative ionisation (of halomethanes, three hydrides and three carbonyls), ωB97M-V is off by a mean of 0.25 eV (2.1%), which passes the limit of 3% that was set beforehand, as do its trends."], "members": [{"member": "e⁻ + TiCl3(SMe) → TiCl2(SMe)⁺ (rearranged) + Cl + 2 e⁻ (X = Cl)", "note": "TiCl2(SMe)⁺ has 1 new Ti–H contact at a bonding distance (2.19 Å). So this value isn't comparable with an intact ion's.", "ωB97M-V": 12.14, "PBE0-D3(BJ)": 12.12, "r²SCAN-D4": 12.18, "B2GP-PLYP-D3(BJ)": 12.12, "CCSD(T)": 12.17}, {"member": "e⁻ + Ti(NMe2)3(SMe) → Ti(NMe2)2(SMe)⁺ (rearranged) + NMe2 + 2 e⁻ (X = NMe2, dimethylamido)", "note": "Ti(NMe2)2(SMe)⁺ has 1 new Ti–C contact at a bonding distance (2.47 Å) and 1 new Ti–H contact at a bonding distance (2.03 Å). So this value isn't comparable with an intact ion's.", "ωB97M-V": 9.47, "PBE0-D3(BJ)": 9.34, "r²SCAN-D4": 9.25, "B2GP-PLYP-D3(BJ)": 9.44}, {"member": "e⁻ + Ti(OMe)3(SMe) → Ti(OMe)2(SMe)⁺ + OCH3 + 2 e⁻ (X = OMe, methoxo)", "ωB97M-V": 10.79, "PBE0-D3(BJ)": 10.62, "r²SCAN-D4": 10.61, "B2GP-PLYP-D3(BJ)": 10.73}], "agreement": {"margin": 0.05, "all methods": {"on_each_member's_sign": {"agree": 3, "disagree": 0}, "on_each_pair's_order": {"agree": 3, "disagree": 0}}, "PBE0-D3(BJ) against ωB97M-V": {"on_each_member's_sign": {"agree": 3, "disagree": 0}, "on_each_pair's_order": {"agree": 3, "disagree": 0}, "mean_difference": -0.107, "mean_absolute_difference_as_percent_of_the_mean_size": 1.0, "mean_absolute_difference_in_changes_between_members_as_percent_of_their_mean_size": 5.6}, "r²SCAN-D4 against ωB97M-V": {"on_each_member's_sign": {"agree": 3, "disagree": 0}, "on_each_pair's_order": {"agree": 3, "disagree": 0}, "mean_difference": -0.12, "mean_absolute_difference_as_percent_of_the_mean_size": 1.4, "mean_absolute_difference_in_changes_between_members_as_percent_of_their_mean_size": 9.7}, "B2GP-PLYP-D3(BJ) against ωB97M-V": {"on_each_member's_sign": {"agree": 3, "disagree": 0}, "on_each_pair's_order": {"agree": 3, "disagree": 0}, "mean_difference": -0.0367, "mean_absolute_difference_as_percent_of_the_mean_size": 0.3, "mean_absolute_difference_in_changes_between_members_as_percent_of_their_mean_size": 1.5}}}, {"quantity": "the threshold at 0 K of dissociative attachment, with the electron on what remains, in eV", "methods_and_checks": ["A threshold is the least energy that an electron has to bring for the parts at rest, with no barrier or resonance calculated, and a negative one means that the step gives out energy. Single points in PySCF, in a triple-zeta basis with diffuse functions (quadruple zeta for CCSD(T)), on ωB97X-D3(BJ) structures, with a shared spin–orbit shift and, unless the value is vertical, zero-point energy. A member may never have been made. Each ion has the lowest form that any start reached. Other isomers weren't searched for, and may lie lower. Thresholds of attachment aren't checked against measurements."], "members": [{"member": "e⁻ + TiCl3(SMe) → TiCl2(SMe)⁻ + Cl (X = Cl)", "note": "ωB97M-V is 0.59 eV from CCSD(T) for this value, so the main value is unsure. CCSD(T) is unsure, since its triples move it by 1.01 eV for this value.", "ωB97M-V": 1.85, "PBE0-D3(BJ)": 2.15, "r²SCAN-D4": 2.65, "B2GP-PLYP-D3(BJ)": 2.51, "CCSD(T)": 2.44}, {"member": "e⁻ + Ti(NMe2)3(SMe) → Ti(NMe2)2(SMe)⁻ + NMe2 (X = NMe2, dimethylamido)", "ωB97M-V": 2.69, "PBE0-D3(BJ)": 2.73, "r²SCAN-D4": 2.89, "B2GP-PLYP-D3(BJ)": 3.29}, {"member": "e⁻ + Ti(OMe)3(SMe) → Ti(OMe)2(SMe)⁻ + OCH3 (X = OMe, methoxo)", "ωB97M-V": 3.35, "PBE0-D3(BJ)": 3.39, "r²SCAN-D4": 3.73, "B2GP-PLYP-D3(BJ)": 3.9}], "agreement": {"margin": 0.05, "all methods": {"on_each_member's_sign": {"agree": 3, "disagree": 0}, "on_each_pair's_order": {"agree": 3, "disagree": 0}}, "PBE0-D3(BJ) against ωB97M-V": {"on_each_member's_sign": {"agree": 3, "disagree": 0}, "on_each_pair's_order": {"agree": 3, "disagree": 0}, "mean_difference": 0.127, "mean_absolute_difference_as_percent_of_the_mean_size": 4.8, "mean_absolute_difference_in_changes_between_members_as_percent_of_their_mean_size": 17.3}, "r²SCAN-D4 against ωB97M-V": {"on_each_member's_sign": {"agree": 3, "disagree": 0}, "on_each_pair's_order": {"agree": 3, "disagree": 0}, "mean_difference": 0.46, "mean_absolute_difference_as_percent_of_the_mean_size": 17.5, "mean_absolute_difference_in_changes_between_members_as_percent_of_their_mean_size": 40.0}, "B2GP-PLYP-D3(BJ) against ωB97M-V": {"on_each_member's_sign": {"agree": 3, "disagree": 0}, "on_each_pair's_order": {"agree": 3, "disagree": 0}, "mean_difference": 0.603, "mean_absolute_difference_as_percent_of_the_mean_size": 22.9, "mean_absolute_difference_in_changes_between_members_as_percent_of_their_mean_size": 7.3}}}]}